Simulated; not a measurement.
{"formula": "Y2AuZn16", "space_group": "R3m", "property": "orbital make-up of the electronic states", "method": {"name": "r²SCAN, with Löwdin's projections of the states", "program": "our DFT code", "known_error": "In our tests on 61 crystals, our DFT code and VASP agreed within 0.05 eV on a centre and 1 point on a share nine times in ten, but another choice of orbitals often changes a share by 10 to 60% of itself, and typically moves a centre by 0.1 eV, or by 0.3 for an early metal's d and 0.7 for a metal's p."}, "notes": ["Our DFT code projects the states on free atoms' orbitals, made orthogonal by Löwdin's method, and our own script averages over energy, so counts and shares are approximate.", "A shell's centre is the mean energy of the middle 80% of its filled states, over all its element's atoms, and its marks are the means around their 10% and 90% points. Its count includes its share of the bonds, so a formally empty shell has one too.", "In our tests against measurement (in arXiv:1505.05245 and arXiv:2007.11150), r²SCAN put the d states of Zn and Cd 1.6 to 3.2 eV too high.", "Energies are from the Fermi level, and states are counted down to −12 eV, or −17 for Y 4d and Zn 3d. A shell may have gaps between its marks, so its centre is a mean and needn't be a level. Weight in a distant band can pull a mark far out, and the centre too.", "Densities of states are of both spins, and are converged to about 5%, except beside narrow peaks and in dips. Those at the Fermi level are averaged over about 0.1 eV, so beside a steep edge they take in its tail.", "The d shell of Y is wide enough to take in part of the neighbours' states, so its weight in the filled states and at the Fermi level can be too high.", "These states are calculated without spin–orbit coupling, which would split Au 5d."], "caution": "Some of these results are doubtful; see the notes after them.", "values": {"filled_shells": {"Y 4d": {"electrons_per_atom": 3.0, "centre_eV": -2.13, "lower_mark_eV": -6.7, "upper_mark_eV": -0.3}, "Au 5d": {"electrons_per_atom": 9.7, "centre_eV": -5.13, "lower_mark_eV": -7.0, "upper_mark_eV": -3.8}, "Zn 3d": {"electrons_per_atom": 10.0, "centre_eV": -7.76, "lower_mark_eV": -8.5, "upper_mark_eV": -7.2}}, "states_at_the_fermi_level_per_eV_per_atom": 0.26, "mean_states_per_eV_per_atom_in_ranges_from_the_fermi_level": {"−1.5 to 0 eV": 0.33, "−0.3 to 0 eV": 0.3, "0 to 0.3 eV": 0.24, "0 to 1.5 eV": 0.21}, "shares_at_the_fermi_level_percent": {"Y 4d": 34, "Zn 3d": 2, "Au 5d": 1, "the rest": 63}, "states_at_the_fermi_level_per_eV_per_atom_of_its_element": {"Y 4d": 0.82, "Au 5d": 0.054, "Zn 3d": 0.006}}, "structure": {"cell": {"a": 8.884, "c": 13.017}, "sites": [["Y", "3a", 0, 0, 0], ["Y", "3a", 0, 0, 0.325], ["Au", "3a", 0, 0, 0.5609], ["Zn", "3a", 0, 0, 0.7657], ["Zn", "9b", 0.1619, 0.8381, 0.1499], ["Zn", "9b", 0.1683, 0.8317, 0.4961], ["Zn", "9b", 0.171, 0.829, 0.8427], ["Zn", "18c", 0.0378, 0.3708, 0.3292]], "relaxed_in": "r²SCAN", "starting_structure": "a calculated one from the Alexandria database"}, "ground_state": {"method": "r²SCAN", "program": "our DFT code", "energy_above_hull_meV_per_atom": 0, "magnetic_order": "none"}, "notes_on_the_results": {"notes": ["Within 1.5 eV of the Fermi level the density of states, per eV and atom and averaged over about 0.1 eV, is highest (0.39) at −1.45 eV. Within 1.5 eV of the Fermi level it is lowest (0.16) at +0.90 eV.", "The rest of the states lies in shells that aren't named, such as most elements' outer s, or in no orbital, as between the atoms. At the Fermi level it is so large that the named shells are a poor description. Most metals' empty p shells aren't projected on, so their neighbours' counts and shares take in part of that weight."]}, "run_times": {"this_property": ["Our DFT code, r²SCAN single point with density of states (19 atoms, 6×6×6 k-mesh, 10×10×10 k-mesh for the density of states): 76 s on 16 vCPUs (AMD EPYC)."]}}